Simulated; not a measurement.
{"formula": "YMgInS4", "space_group": "Imma", "property": "point defect", "of": {"defect": "Tb on Y's site"}, "method": {"name": "HSE06 supercell at one k-point, with the atoms held where r²SCAN left them after a search in PBEsol, and corrected for its size, with the 4f electrons of Tb held in the core, as many as Tb³⁺ has", "program": "VASP 6.6.1, with our DFT code for the band gap and the permittivities, and pydefect 0.10.1 for the correction", "known_error": "This sort of defect wasn't checked systematically, but donors' levels deeper than 0.1 eV were 0.3 eV from measured ones on average, and anion vacancies' 0.5 eV; any level at which the 4f shell of Tb gains or loses an electron is missing, and so is any charge that needs one; it binds localised holes less deeply than our study in r²SCAN, by up to 2 eV in the widest gaps."}, "notes": ["Charges from +2 to −2 were calculated, in a supercell of 56 atoms whose images lie 11.0 Å apart. There, at one mean-value k-point, away from Γ, VASP relaxed 16 defect structures with PBEsol, and then, with r²SCAN, the best at each charge that the defect held. A relaxation stops, often at its first step in the second functional, once it is predicted to gain under 4 meV more in the first or 8 meV in the second, and that gain is counted. One that runs out of steps may have up to 50 meV left. The size correction (after Kumagai and Oba) uses a static permittivity of 12.4 to 12.7 by axis.", "The 4f electrons of Tb are held in the core, so any band edge, level or trapping that they would bring is left out.", "An electron that might trap itself beside it wasn't sought. Only the nearest neighbours are listed, so longer bonds may be left out.", "The remaining notes are on the crystal's structure and ground state.", "The gap in r²SCAN is typically 20 to 30% too narrow, by our tests."], "values": {"host_band_gap_eV": 1.72, "stable_charges": [0], "transition_levels": []}, "structure": {"cell": {"a": 7.718, "b": 7.772, "c": 10.917}, "sites": [["Y", "4a", 0, 0, 0], ["Mg", "4c", 0.25, 0.25, 0.25], ["In", "4e", 0, 0.25, 0.6317], ["S", "8h", 0, 0.0213, 0.2485], ["S", "8i", 0.2446, 0.25, 0.0089]], "relaxed_in": "r²SCAN", "starting_structure": "a calculated one from the Alexandria database"}, "ground_state": {"method": "r²SCAN", "program": "our DFT code", "energy_above_hull_meV_per_atom": 28, "magnetic_order": "none"}, "notes_on_the_results": {"notes": ["VASP then ran HSE06 on two of the defect's structures and on the perfect cell, with the atoms held. Those are the states that were stable in r²SCAN or might become so, and the hybrid hasn't tested any other charge. The valence-band top is the perfect cell's highest level, moved by r²SCAN's step from its k-point to the true top, and the gap of 1.7 eV is HSE06's by our DFT code.", "The defect is neutral at every Fermi level, with no level found in the gap. No positive state was found to be stable in the gap (though the crossing (+1/0) lies only 0.11 eV inside the valence band). No negative state was found to be stable in the gap.", "Counting from the valence-band top, the study from r²SCAN's energies, in the same gap, has (+1/0) at 0.10 eV. That study's energy at a charge of +1 isn't plain r²SCAN's, whose self-interaction tends to spread a carrier. The trapped hole's energy is taken from its orbital, as calculated in the same structure without that carrier.", "At a charge of 0, it has 6 S at 2.72 Å, where Y had 6 S at 2.71 Å."]}, "run_times": {"this_property": ["Our DFT code, r²SCAN single point (14 atoms, 3×3×3 k-mesh): 11 s on 4 vCPUs (Intel Xeon).", "Our DFT code, HSE06 single point (14 atoms, 48 k-points): 53 s on 16 vCPUs (Intel Xeon).", "Our DFT code, r²SCAN single point with band energies (14 atoms, 4×4×4 k-mesh, bands at 4 k-points): 18 s on 4 vCPUs (Intel Xeon).", "Our DFT code, r²SCAN DFPT Γ-point phonons, permittivity and Born charges with their ground state (14 atoms, 4×4×4 k-mesh, 5×5×5 k-mesh for the density and further k-points of its own for the field's response): 68 s on 16 vCPUs (AMD EPYC).", "pydefect, finite-size charge corrections, 19 runs: 2 to 3 s each on 4 vCPUs (Intel Xeon), summing to 40 s.", "Its runs, timed or not, include those on the perfect crystal, and the semilocal search for the defect's structures."]}}